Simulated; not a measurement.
{"series": "Reduction of Cu(II) with n × ethylenediamine, at a net charge of +2, to Cu(I), with no proton", "what_changes": "the number of ligands, n", "about": "These values are gathered from the members' own records, and the series may have further members that aren't given here. A pair of members is compared in the methods that have both. The methods disagree on it if two put it in opposite orders, each by more than any stated margin, and it's otherwise too close to tell if one is within that margin. Signs are counted likewise. A percentage is null where the mean size is within the margin. Agreement between methods doesn't show that they're right.", "quantities": [{"quantity": "standard potential against the hydrogen electrode, in V, with 12 outer waters", "methods_and_checks": ["Single points in def2-TZVPD and SMD water, with any CCSD(T) in a local approximation (DLPNO) and near its basis limit, on B3LYP-D4's structures and vibrations of the lowest forms that a learned potential proposed, at 25 °C. Any CCSD(T) has ωB97M-V's outer waters. All methods share their arrangements, which scatter by about 6 kJ/mol a solute, so small differences between members may be chance. Against 76 potentials that were measured, or follow from measured constants, ωB97M-V's values with 12 outer waters were 0.20 V off on average (34% of their mean size), with a mean error of +0.12. The other methods' average misses were: PBE0-D3(BJ) 0.19, r²SCAN-D4 0.31, CCSD(T) 0.08 (on 12). Between like-charged cases that differ only in the ion or the ligand, the 104 changes were off by 35% of their measured mean size, and 96% of the 83 of 0.2 V or more had the right sign. Within one oxidation state, the 46 changes were off by 14% of their measured mean size, and 100% of the 35 of 0.2 V or more had the right sign. The check of ωB97M-V, whose marks were 0.3 V, 50% and 85%, was passed."], "members": [{"member": "n = 1", "note": "[Cu(C₂H₈N₂)(H₂O)₃]²⁺ + e⁻ ⇌ [Cu(C₂H₈N₂)(H₂O)]⁺ + 2 H₂O.", "ωB97M-V": -0.14, "PBE0-D3(BJ)": -0.16, "r²SCAN-D4": -0.39}, {"member": "n = 2", "note": "[Cu(C₂H₈N₂)₂(H₂O)]²⁺ + e⁻ ⇌ [Cu(C₂H₈N₂)₂]⁺ + H₂O.", "ωB97M-V": -0.43, "PBE0-D3(BJ)": -0.46, "r²SCAN-D4": -0.56}], "agreement": {"margin": 0.05, "all methods": {"on_each_member's_sign": {"agree": 2, "disagree": 0}, "on_each_pair's_order": {"agree": 1, "disagree": 0}}, "PBE0-D3(BJ) against ωB97M-V": {"on_each_member's_sign": {"agree": 2, "disagree": 0}, "on_each_pair's_order": {"agree": 1, "disagree": 0}, "mean_difference": -0.025, "mean_absolute_difference_as_percent_of_the_mean_size": 8.8, "mean_absolute_difference_in_changes_between_members_as_percent_of_their_mean_size": 3.4}, "r²SCAN-D4 against ωB97M-V": {"on_each_member's_sign": {"agree": 2, "disagree": 0}, "on_each_pair's_order": {"agree": 1, "disagree": 0}, "mean_difference": -0.19, "mean_absolute_difference_as_percent_of_the_mean_size": 66.7, "mean_absolute_difference_in_changes_between_members_as_percent_of_their_mean_size": 41.4}}}, {"quantity": "standard potential against the hydrogen electrode, in V, with no outer waters", "methods_and_checks": ["Single points in def2-TZVPD and SMD water, with any CCSD(T) in a local approximation (DLPNO) and near its basis limit, on B3LYP-D4's structures and vibrations of the lowest forms that a learned potential proposed, at 25 °C. Each species' form was chosen by ωB97M-V, allowing for outer waters, and so needn't be its lowest without them, or in another method. Against 76 potentials that were measured, or follow from measured constants, ωB97M-V's values with no outer waters were 0.47 V off on average (83% of their mean size), with a mean error of +0.43. The other methods' average misses were: PBE0-D3(BJ) 0.36, r²SCAN-D4 0.27, LC-ωPBE-D3(BJ) 0.44, CCSD(T) 0.29 (on 12). Between like-charged cases that differ only in the ion or the ligand, the 104 changes were off by 29% of their measured mean size, and 99% of the 83 of 0.2 V or more had the right sign. Within one oxidation state, the 46 changes were off by 18% of their measured mean size, and 100% of the 35 of 0.2 V or more had the right sign. The check of ωB97M-V, whose marks were 0.3 V, 50% and 85%, was missed."], "members": [{"member": "n = 1", "note": "[Cu(C₂H₈N₂)(H₂O)₃]²⁺ + e⁻ ⇌ [Cu(C₂H₈N₂)(H₂O)]⁺ + 2 H₂O.", "ωB97M-V": 0.37, "PBE0-D3(BJ)": 0.13, "r²SCAN-D4": -0.1, "LC-ωPBE-D3(BJ)": 0.34}, {"member": "n = 2", "note": "[Cu(C₂H₈N₂)₂(H₂O)₂]²⁺ + e⁻ ⇌ [Cu(C₂H₈N₂)₂]⁺ + 2 H₂O.", "ωB97M-V": -0.09, "PBE0-D3(BJ)": -0.36, "r²SCAN-D4": -0.52, "LC-ωPBE-D3(BJ)": -0.16}], "agreement": {"margin": 0.05, "all methods": {"on_each_member's_sign": {"agree": 1, "disagree": 1}, "on_each_pair's_order": {"agree": 1, "disagree": 0}}, "PBE0-D3(BJ) against ωB97M-V": {"on_each_member's_sign": {"agree": 2, "disagree": 0}, "on_each_pair's_order": {"agree": 1, "disagree": 0}, "mean_difference": -0.255, "mean_absolute_difference_as_percent_of_the_mean_size": 110.9, "mean_absolute_difference_in_changes_between_members_as_percent_of_their_mean_size": 6.5}, "r²SCAN-D4 against ωB97M-V": {"on_each_member's_sign": {"agree": 1, "disagree": 1}, "on_each_pair's_order": {"agree": 1, "disagree": 0}, "mean_difference": -0.45, "mean_absolute_difference_as_percent_of_the_mean_size": 195.7, "mean_absolute_difference_in_changes_between_members_as_percent_of_their_mean_size": 8.7}, "LC-ωPBE-D3(BJ) against ωB97M-V": {"on_each_member's_sign": {"agree": 2, "disagree": 0}, "on_each_pair's_order": {"agree": 1, "disagree": 0}, "mean_difference": -0.05, "mean_absolute_difference_as_percent_of_the_mean_size": 21.7, "mean_absolute_difference_in_changes_between_members_as_percent_of_their_mean_size": 8.7}}}]}